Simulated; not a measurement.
{"formula": "RbOCN", "space_group": "Ima2", "property": "orbital make-up of the electronic states", "method": {"name": "r²SCAN, with Löwdin's projections of the states", "program": "our DFT code", "known_error": "In our tests on 61 crystals, our DFT code and VASP agreed within 0.05 eV on a centre and 1 point on a share nine times in ten, but another choice of orbitals often changes a share by 10 to 60% of itself, and typically moves a centre by 0.1 eV, or by 0.3 for an early metal's d and 0.7 for a metal's p."}, "notes": ["Our DFT code projects the states on free atoms' orbitals, made orthogonal by Löwdin's method, and our own script averages over energy, so counts and shares are approximate.", "A shell's centre is the mean energy of the middle 80% of its filled states, over all its element's atoms, and its marks are the means around their 10% and 90% points. Its count includes its share of the bonds, so a formally empty shell has one too.", "What a shell has below the lowest energy that is counted, as in the 2s bands of N, O and F, is left out, so its count can be short.", "Energies are from the valence-band top, and states are counted down to −12 eV, or −17 for Rb 4p. A shell may have gaps between its marks, so its centre is a mean and needn't be a level. Weight in a distant band can pull a mark far out, and the centre too.", "The shares of the highest filled and the lowest empty state are means over any states that are degenerate with them. Those within 0.3 eV can differ, since a flatter band nearby can outweigh that state.", "These states are calculated without spin–orbit coupling, which would split Rb 4p.", "The remaining notes are on the crystal's structure and ground state.", "The gap in r²SCAN is typically 20 to 30% too narrow, by our tests."], "caution": "Some of these results are doubtful; see the notes after them.", "values": {"filled_shells": {"Rb 4p": {"electrons_per_atom": 6.0, "centre_eV": -8.74, "lower_mark_eV": -9.0, "upper_mark_eV": -8.4}, "C 2p": {"electrons_per_atom": 1.9, "centre_eV": -4.11, "lower_mark_eV": -5.0, "upper_mark_eV": -1.0}, "O 2p": {"electrons_per_atom": 4.7, "centre_eV": -3.68, "lower_mark_eV": -6.4, "upper_mark_eV": -0.2}, "N 2p": {"electrons_per_atom": 3.9, "centre_eV": -1.5, "lower_mark_eV": -4.2, "upper_mark_eV": -0.2}}, "shares_within_0.3_eV_of_the_valence_band_top_percent": {"N 2p": 54, "O 2p": 37, "C 2p": 7, "the rest": 2}, "shares_within_0.3_eV_of_the_conduction_band_bottom_percent": {"C 2p": 1, "O 2p": 1, "the rest": 98}, "shares_of_the_highest_filled_state_percent": {"N 2p": 54, "O 2p": 38, "C 2p": 7, "the rest": 1}, "shares_of_the_lowest_empty_state_percent": {"C 2p": 1, "O 2p": 1, "the rest": 98}}, "structure": {"cell": {"a": 7.391, "b": 6.242, "c": 6.299}, "sites": [["Rb", "4a", 0, 0, 0], ["C", "4b", 0.25, 0.0009, 0.4974], ["O", "4b", 0.25, 0.6363, 0.1351], ["N", "4b", 0.25, 0.1337, 0.3623]], "relaxed_in": "r²SCAN", "starting_structure": "a calculated one from the Materials Project"}, "ground_state": {"method": "r²SCAN", "program": "our DFT code", "energy_above_hull_meV_per_atom": 29, "magnetic_order": "none"}, "notes_on_the_results": {"notes": ["The highest energy at which Rb 4p holds most of the states is −8.32 eV, and the next band begins 1.80 eV above that.", "The rest of the states lies in shells that aren't named, such as most elements' outer s, or in no orbital, as between the atoms. At the conduction-band bottom it is so large that the named shells are a poor description. Most metals' empty p shells aren't projected on, so their neighbours' counts and shares take in part of that weight.", "The remaining notes are on the crystal's structure and ground state.", "The crystal lies 29 meV per atom above another structure of this formula, one from our own calculations in space group R-3c."]}, "run_times": {"this_property": ["Our DFT code, r²SCAN single point with density of states (8 atoms, 6×6×6 k-mesh, 13×13×13 k-mesh for the density of states): 37 s on 16 vCPUs (Intel Xeon)."]}}